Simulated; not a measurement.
{"formula": "Ba2NiPtO6", "space_group": "P-3m1", "property": "electric field gradients and quadrupole couplings", "method": {"name": "r²SCAN+U (U = 2.4 eV on Ni)", "program": "our DFT code", "known_error": "In our tests on 74 crystals, none a known magnet or with a U, 83 quadrupole couplings lay typically 10% from the measured ones, but small ones can be far off, and in four salts with nearly degenerate d orbitals Fe's Mössbauer splittings were mostly 1.6 to 3 times too large."}, "notes": ["The gradients are for atoms at rest. Vzz is the tensor's principal value of largest size. A coupling is the size of eQVzz/h, for the isotope's tabulated quadrupole moment Q (Stone, IAEA, INDC(NDS)-0833, 2021).", "Spin–orbit coupling is left out, which can move the gradients at and beside Pt. In our tests it moved some heavy elements' by next to nothing, and Bi's in Bi₂Se₃ by over half.", "The gradient at Ni is less sure than the known error says. In our repeats of gradients over 0.3 × 10²¹ V/m² that passed our other checks, our DFT code's and VASP's sizes differed by over a quarter at 17 of 48 sites of Ni and 12 of 44 of Ir, against 4% of all others.", "The remaining notes are on the crystal's structure and ground state.", "In a compound of low-spin Fe, Co or Ni without moments, the gap in r²SCAN+U can be too wide as well as too narrow.", "With spin–orbit coupling a gap in r²SCAN+U is usually too narrow, so it needn't be nearer the real one than the gap without."], "structure": {"cell": {"a": 5.672, "c": 5.134}, "sites": [["Ba", "2d", "1/3", "2/3", 0.2148], ["Ni", "1a", 0, 0, 0], ["Pt", "1b", 0, 0, 0.5], ["O", "6i", 0.1495, 0.8505, 0.7703]], "relaxed_in": "r²SCAN+U (U = 2.4 eV on Ni)", "starting_structure": "a calculated one from the Alexandria database"}, "values": {"sites": {"Ba": {"Vzz_1e21_V_per_m2": 15.5, "asymmetry": 0.0, "isotope": "137Ba", "quadrupole_coupling_size_MHz": 88.4, "highest_NQR_line_MHz": 44.2}, "Ni": {"Vzz_1e21_V_per_m2": 4.04, "asymmetry": 0.0, "isotope": "61Ni", "quadrupole_coupling_size_MHz": 15.8, "highest_NQR_line_MHz": 7.92}, "Pt": {"Vzz_1e21_V_per_m2": null}, "O": {"Vzz_1e21_V_per_m2": -13.3, "asymmetry": 0.15, "Vzz_axis": "at right angles to c", "isotope": "17O", "quadrupole_coupling_size_MHz": 8.26, "highest_NQR_line_MHz": 2.47}}}, "ground_state": {"method": "r²SCAN+U", "program": "our DFT code", "energy_above_hull_meV_per_atom": 14, "magnetic_order": "none"}, "notes_on_the_results": {"notes": ["In 10²¹ V/m², Vzz comes out as −2.76 (asymmetry 0.00) at Pt. That isn't given as a value, since it's what is left of large parts that cancel, on which our codes have disagreed.", "By Löwdin's projections, O's p orbital along the axis of Vzz holds 1.84 electrons, and the two across it 1.53 each on average. These counts move charge from anions to cations, so they compare only between sites with like neighbours, and to about 0.03 electron. In our tests such counts followed large changes of a gradient, but not always those of about 10%."]}, "run_times": {"this_property": ["Our DFT code, r²SCAN+U single point with electric field gradients (10 atoms, 384 k-points): 17 s on 4 vCPUs (AMD EPYC).", "Our DFT code, r²SCAN+U single point (10 atoms, 384 k-points): 17 s on 4 vCPUs (AMD EPYC).", "Together these used 2.3 vCPU-minutes."]}}